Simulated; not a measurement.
{"formula": "Tl2SeBr2Cl4", "space_group": "I4/m", "property": "spin–orbit splittings at the band edges", "method": {"name": "r²SCAN with spin–orbit coupling", "program": "dft", "known_error": "In our tests on 11 semiconductors with no atom heavier than tellurium, r²SCAN's split-off energies were typically 5% under the measured ones (in Carrier and Wei, arXiv:cond-mat/0403409), while its gaps are usually too narrow, and its spin splittings have had only one test against measurement (Sakano et al., arXiv:1205.3005)."}, "notes": ["The bands, and so the gap, were made self-consistent with spin–orbit coupling, with no atom moved.", "The crystal has an inversion, which with time reversal keeps every level twofold, so no band's spins are split.", "Coordinates of k are in the reciprocal axes of the conventional cell.", "The remaining notes are on the crystal's structure and ground state.", "Without spin–orbit coupling, the gap in r²SCAN+rVV10 of a halide of Tl or Pb is typically about 10% too narrow."], "structure": {"cell": {"a": 6.977, "c": 10.156}, "sites": [["Tl", "4d", 0, 0.5, 0.25], ["Se", "2a", 0, 0, 0], ["Br", "4e", 0, 0, 0.2533], ["Cl", "8h", 0.2245, 0.2624, 0]], "relaxed_in": "r²SCAN+rVV10", "starting_structure": "a calculated one, made by putting other elements into a structure from the Materials Project or the Crystallography Open Database and relaxing it with the learned potential PET-OMat"}, "values": {"r²SCAN_gap_without_the_coupling_eV": 2.16, "r²SCAN_gap_with_the_coupling_eV": 2.14, "valence_top_at": "near k = (0, 0, 0.83)", "conduction_bottom_at": "zone-boundary point k = (0.5, 0, 0.5)", "valence_spin_splitting_meV": 0, "valence_spin_splitting_coefficient_α_eV_Å": 0, "conduction_spin_splitting_meV": 0, "conduction_spin_splitting_coefficient_α_eV_Å": 0}, "ground_state": {"method": "r²SCAN+rVV10", "program": "dft", "energy_above_hull_meV_per_atom": 2, "magnetic_order": "none"}, "notes_on_the_results": {"notes": ["Without the coupling, neither edge is a threefold level that lies clear of the other bands, so no split-off energy is given."]}, "run_times": {"this_property": ["r²SCAN single point, 2 runs (9 atoms): 8 s (4×4×4 k-mesh) and 14 s (200 k-points) on 4 vCPUs (Intel Xeon).", "r²SCAN single point with band energies, 3 runs (9 atoms, 4×4×4 k-mesh): from 9 s (bands at 5 k-points) to 16 s (bands at 42 k-points) on 4 vCPUs (Intel Xeon), summing to 40 s.", "r²SCAN+SOC single point with band energies (9 atoms, 4×4×4 k-mesh, with a search for the band edges over many further k-points): 21 s on 16 vCPUs (Intel Xeon).", "Together these used 9.7 vCPU-minutes."]}}